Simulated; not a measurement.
{"formula": "SrCa5Mg4", "space_group": "P4/mmm", "property": "orbital make-up of the electronic states", "method": {"name": "r²SCAN, with Löwdin's projections of the states", "program": "our DFT code", "known_error": "In our tests on 61 crystals, our DFT code and VASP agreed within 0.05 eV on a centre and 1 point on a share nine times in ten, but another choice of orbitals often changes a share by 10 to 60% of itself, and typically moves a centre by 0.1 eV, or by 0.3 for an early metal's d and 0.7 for a metal's p."}, "notes": ["Our DFT code projects the states on free atoms' orbitals, made orthogonal by Löwdin's method, and our own script averages over energy, so counts and shares are approximate.", "Densities of states are of both spins, and are converged to about 5%, except beside narrow peaks and in dips. Those at the Fermi level are averaged over about 0.1 eV, so beside a steep edge they take in its tail.", "The empty d shells of Sr and Ca are projected on for the shares, and not for the counts.", "The d shells of Sr and Ca are wide enough to take in part of the neighbours' states, so their weight at the Fermi level can be too high."], "caution": "Some of these results are doubtful; see the notes after them.", "structure": {"cell": {"a": 3.992, "c": 21.924}, "sites": [["Sr", "1a", 0, 0, 0], ["Ca", "1d", 0.5, 0.5, 0.5], ["Ca", "2h", 0.5, 0.5, 0.1397], ["Ca", "2h", 0.5, 0.5, 0.32], ["Mg", "2g", 0, 0, 0.2301], ["Mg", "2g", 0, 0, 0.4109]], "relaxed_in": "r²SCAN", "starting_structure": "a calculated one from the Alexandria database"}, "values": {"states_at_the_fermi_level_per_eV_per_atom": 0.9, "mean_states_per_eV_per_atom_in_ranges_from_the_fermi_level": {"−1.5 to 0 eV": 0.66, "−0.3 to 0 eV": 0.98, "0 to 0.3 eV": 0.81, "0 to 1.5 eV": 0.84}, "shares_at_the_fermi_level_percent": {"Ca 3d": 47, "Sr 4d": 13, "the rest": 40}, "states_at_the_fermi_level_per_eV_per_atom_of_its_element": {"Sr 4d": 1.17, "Ca 3d": 0.84}}, "ground_state": {"method": "r²SCAN", "program": "our DFT code", "energy_above_hull_meV_per_atom": 25, "magnetic_order": "none"}, "notes_on_the_results": {"notes": ["This analysis names no shell of its elements.", "Within 1.5 eV of the Fermi level the density of states, per eV and atom and averaged over about 0.1 eV, is highest (1.11) at +1.20 eV. Within 1.5 eV of the Fermi level it is lowest (0.42) at the lower end of that range.", "The rest of the states lies in shells that aren't named, such as most elements' outer s, or in no orbital, as between the atoms. At the Fermi level it is so large that the named shells are a poor description. Most metals' empty p shells aren't projected on, so their neighbours' counts and shares take in part of that weight."]}, "run_times": {"this_property": ["Our DFT code, r²SCAN single point with density of states (10 atoms, 243 k-points, 867-point k-mesh for the density of states): 17 s on 16 vCPUs (AMD EPYC)."]}}